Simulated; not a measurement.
{"material": "amorphous SiO₂/largely crystalline HfO₂ with an oxide layer of 75% Mo and 25% Ba", "family": "dipole layers between amorphous silica and largely crystalline hafnia", "design": {"dopant": "Mo", "codopant": "Ba", "share": 25}, "added_cations_1e14_per_cm2": {"Ba": 1.81, "Mo": 5.44}, "method": "Learned potentials made this structure. NEP89 quenched the two films, and PET-MAD relaxed them, and then, with every mass set to 25 u, melted the middle of the stack at 5000 K, held it at 3200 K for 4.5 ps, cooled it to 1400 K in 9 ps and then to 100 K, and relaxed it. r²SCAN at 500 eV (PAW, Γ point, dipole correction) then relaxed it for up to 12 steps, towards 0.12 eV/Å. Atoms tagged 0 stayed where the potentials put them, and those tagged 2 moved as one body. The undoped stacks' and crystalline oxides' values were calculated beforehand in the DFT code, with the same PAW files. A threshold shift is the vacuum step of a blank, which is the same stack with a layer of HfO₂, less this stack's.", "check_against_measurements": "This method missed its check: for six elements, differences between mean shifts were 0.32 V off, where 0.25 was allowed and predicting no change gives 0.44. That supports a large change's direction, and not its size. The other quantities are unchecked. No measured shift was compared for Ba. No measured shift was compared for Mo.", "limits": "There is no silicon channel, gate metal or fixed charge, and the layer was put at the interface by hand. The potentials have no explicit long-range electrostatics. PET-MAD's energies favour large dipoles more than r²SCAN's do, so it probably exaggerates differences between layers. The slab's free faces can set its gap. The melt's height is fixed by an assumed volume for each oxide, which the added thickness mostly repeats.", "note": "This is one small glass. Its step scatters from glass to glass by 0.6 to 1.2 V, depending on the layer, so only the mean of many is a prediction. A state's shares are as the DFT code divides it among the atoms, and another division would give other shares.", "zero_of_the_shifts": "The blank only adds HfO₂ to HfO₂, which should shift nothing, yet its vacuum step lies 0.26 ± 0.05 V from that of the stack with no layer, for an unknown cause. So the zero of these shifts is unsure by about that much, and those from the blank were mostly more negative than the measured ones.", "threshold_shift_of_all_cells_V": {"mean": -0.727, "standard_error": 0.089, "cells": 125, "mean_from_the_stack_with_no_layer": -0.458}, "r2SCAN": {"vacuum_step_hafnia_less_silica_eV": -0.633, "slab_gap_eV": 2.625, "highest_filled_state_shares": {"O": 0.95, "Si": 0.0, "Hf": 0.04, "Mo": 0.0, "Ba": 0.0}, "lowest_empty_state_shares": {"O": 0.37, "Si": 0.0, "Hf": 0.05, "Mo": 0.58, "Ba": 0.0}, "threshold_shift_V": -0.86, "largest_force_left_eV_per_angstrom": 1.588, "dopants": {"Ba": {"effective_coordination_number": 6.23, "oxygen_bond_angstrom": 2.798, "share_of_its_oxygens_on_Si": 0.21, "share_of_its_oxygens_on_Hf": 0.29}, "Mo": {"effective_coordination_number": 4.03, "oxygen_bond_angstrom": 1.779, "share_of_its_oxygens_on_Si": 0.04, "share_of_its_oxygens_on_Hf": 0.46}}, "Si_O_Si_bridges": 48, "oxygens_on_one_Si": 1, "O_O_bonds": 0}, "HSE06_on_that_structure": {"vacuum_step_hafnia_less_silica_eV": -0.697, "slab_gap_eV": 3.717}, "structure_from_the_learned_potentials": {"cell_angstrom": [10.5, 10.5, 31.0], "elements": "O Si Si O O Si Si O O Si O O Si O O O O O Si O O O O O O O O O Si O O Si O O O Si Si O O O Si O O O Si O O Si O O Si Si Si O Si O O O O Si O O Si Si Si O Si Si O O O O Hf Hf O Hf Hf O O O Hf Hf O O O O O O O O O O Hf O O O Hf Hf Hf O O O O O O Hf O Hf O O O O O O O O O Hf Hf Hf O O O Hf O O O Hf O O Hf Hf Hf O O Hf O O Hf O O Hf O Hf O Mo O O O O Mo O O O Ba Mo Mo Mo O O O O O O Mo O Ba O O O O O", "tags": "1000101111101001001100001010101011101111000010000101110001101010001001101211121122121222121222211212211122211212112222212111111212112122221111221111111111111111111111111111", "positions_angstrom": [[10.236, 0.039, 10.217], [2.773, 7.508, 6.307], [5.548, 6.995, 7.111], [3.584, 1.217, 8.052], [2.524, 1.296, 10.379], [3.217, 6.475, 8.818], [10.361, 4.944, 10.795], [2.857, 2.704, 12.49], [4.392, 10.028, 10.126], [4.596, 9.755, 11.734], [8.202, 2.542, 9.445], [2.497, 7.604, 7.907], [2.366, 1.208, 11.996], [8.548, 8.969, 6.149], [0.393, 4.509, 6.886], [10.423, 8.86, 12.339], [6.854, 7.806, 7.623], [10.115, 5.268, 9.249], [3.91, 0.985, 9.585], [4.656, 8.179, 12.076], [9.142, 8.653, 8.72], [6.147, 5.694, 6.35], [2.276, 0.732, 5.92], [8.913, 0.657, 7.686], [1.147, 3.958, 10.899], [10.33, 0.14, 5.542], [0.846, 0.883, 12.413], [8.212, 4.478, 7.593], [10.197, 10.377, 11.847], [4.796, 1.503, 5.77], [9.061, 4.15, 11.359], [2.027, 4.667, 6.84], [3.158, 6.696, 10.38], [8.708, 0.199, 12.358], [5.107, 2.016, 10.001], [0.05, 9.358, 9.14], [5.21, 3.625, 9.746], [2.222, 7.752, 12.407], [6.006, 10.425, 12.215], [1.955, 2.143, 17.18], [6.69, 4.342, 7.05], [7.545, 0.778, 5.426], [4.416, 7.71, 6.155], [2.776, 3.269, 6.43], [7.34, 0.585, 11.61], [5.593, 3.934, 8.193], [2.401, 5.958, 5.872], [9.656, 5.201, 7.701], [9.346, 6.672, 7.09], [7.276, 2.206, 11.9], [8.824, 0.057, 6.154], [2.622, 4.058, 11.544], [0.831, 7.752, 11.584], [0.906, 8.281, 10.03], [1.202, 10.078, 6.247], [2.55, 5.073, 8.328], [4.798, 6.534, 8.472], [0.087, 6.31, 11.612], [3.823, 4.107, 10.42], [6.364, 1.635, 6.183], [6.467, 4.208, 10.603], [6.475, 1.238, 7.765], [7.812, 3.319, 10.82], [3.366, 1.736, 6.537], [7.773, 1.135, 8.749], [0.888, 9.844, 7.838], [3.506, 6.777, 11.987], [8.456, 7.984, 7.415], [6.737, 3.186, 5.938], [2.723, 5.324, 12.504], [7.415, 0.205, 10.027], [1.851, 8.677, 5.654], [4.526, 3.234, 21.458], [4.549, 2.216, 25.148], [4.333, 4.599, 19.886], [6.154, 0.558, 20.132], [0.903, 8.48, 21.384], [2.798, 1.067, 25.572], [7.834, 4.565, 19.832], [8.026, 10.109, 20.009], [2.796, 10.133, 24.045], [6.301, 10.132, 24.043], [6.34, 7.412, 21.762], [4.549, 3.468, 23.566], [7.254, 6.899, 15.861], [6.301, 8.759, 25.513], [9.799, 8.758, 25.524], [8.06, 8.72, 23.562], [4.902, 5.298, 15.536], [2.796, 6.32, 25.574], [6.227, 9.891, 21.882], [4.549, 0.744, 23.757], [9.796, 4.878, 24.049], [8.048, 5.996, 23.754], [6.3, 1.067, 25.571], [1.159, 1.956, 19.948], [8.062, 8.564, 21.431], [4.548, 7.466, 25.145], [9.727, 5.99, 20.116], [1.04, 8.72, 23.562], [8.051, 3.47, 23.564], [9.77, 4.63, 21.779], [9.825, 9.902, 21.842], [2.801, 2.061, 21.864], [1.048, 0.747, 23.756], [2.795, 4.879, 24.052], [4.547, 5.994, 23.758], [1.103, 3.309, 21.468], [4.435, 1.85, 19.942], [6.3, 3.508, 25.519], [2.587, 7.24, 21.338], [8.051, 0.747, 23.753], [7.339, 6.938, 11.049], [6.237, 4.626, 21.872], [1.047, 3.469, 23.569], [2.794, 8.759, 25.513], [6.298, 6.318, 25.572], [8.051, 2.214, 25.147], [6.298, 4.88, 24.048], [6.322, 5.996, 20.296], [4.55, 8.719, 23.562], [9.688, 2.719, 16.514], [6.444, 2.104, 21.415], [8.132, 3.241, 21.386], [7.999, 7.14, 19.899], [1.257, 4.912, 20.127], [4.647, 1.272, 15.537], [8.05, 7.466, 25.144], [9.761, 5.202, 18.222], [9.794, 3.506, 25.523], [9.91, 0.699, 20.141], [2.791, 0.687, 20.384], [1.045, 7.467, 25.146], [2.888, 4.572, 21.943], [9.795, 6.314, 25.574], [9.799, 10.128, 24.047], [9.798, 1.063, 25.574], [1.046, 5.995, 23.758], [4.526, 8.49, 21.484], [2.804, 9.8, 21.938], [4.494, 9.837, 19.992], [8.678, 3.648, 17.989], [2.798, 3.509, 25.524], [1.048, 2.213, 25.151], [9.808, 2.096, 21.68], [4.864, 0.098, 16.789], [4.94, 5.932, 12.436], [3.324, 10.107, 17.42], [7.206, 8.257, 13.581], [7.171, 4.038, 16.687], [7.432, 9.07, 15.236], [2.66, 6.362, 18.442], [7.31, 5.387, 13.347], [0.442, 7.476, 19.63], [5.342, 3.344, 13.81], [2.934, 5.841, 20.037], [6.285, 5.627, 16.54], [6.62, 6.76, 12.563], [0.766, 0.314, 15.437], [5.91, 6.063, 18.187], [5.998, 0.724, 18.018], [4.574, 7.026, 20.101], [9.718, 7.358, 21.794], [8.584, 2.214, 19.447], [0.478, 1.422, 16.728], [5.742, 9.061, 16.19], [0.862, 8.492, 17.427], [3.433, 0.1, 12.522], [7.366, 0.232, 14.896], [1.156, 9.93, 19.964], [8.945, 8.874, 16.018], [10.263, 0.382, 18.045]]}, "structure_after_r2SCAN": {"cell_angstrom": [10.5, 10.5, 31.0], "elements": "O Si Si O O Si Si O O Si O O Si O O O O O Si O O O O O O O O O Si O O Si O O O Si Si O O O Si O O O Si O O Si O O Si Si Si O Si O O O O Si O O Si Si Si O Si Si O O O O Hf Hf O Hf Hf O O O Hf Hf O O O O O O O O O O Hf O O O Hf Hf Hf O O O O O O Hf O Hf O O O O O O O O O Hf Hf Hf O O O Hf O O O Hf O O Hf Hf Hf O O Hf O O Hf O O Hf O Hf O Mo O O O O Mo O O O Ba Mo Mo Mo O O O O O O Mo O Ba O O O O O", "tags": "1000101111101001001100001010101011101111000010000101110001101010001001101211121122121222121222211212211122211212112222212111111212112122221111221111111111111111111111111111", "positions_angstrom": [[10.258, 0.044, 10.21], [2.773, 7.508, 6.307], [5.548, 6.995, 7.111], [3.584, 1.217, 8.052], [2.526, 1.313, 10.371], [3.217, 6.475, 8.818], [10.35, 4.936, 10.793], [2.854, 2.726, 12.463], [4.394, 10.038, 10.096], [4.606, 9.749, 11.698], [8.199, 2.544, 9.437], [2.497, 7.604, 7.907], [2.382, 1.223, 11.989], [8.548, 8.969, 6.149], [0.393, 4.509, 6.886], [10.39, 8.873, 12.329], [6.854, 7.806, 7.623], [10.115, 5.268, 9.249], [3.913, 1.003, 9.585], [4.61, 8.193, 12.082], [9.142, 8.653, 8.72], [6.147, 5.694, 6.35], [2.276, 0.732, 5.92], [8.913, 0.657, 7.686], [1.143, 3.962, 10.861], [10.33, 0.14, 5.542], [0.869, 0.875, 12.41], [8.212, 4.478, 7.593], [10.197, 10.398, 11.842], [4.796, 1.503, 5.77], [9.055, 4.142, 11.368], [2.027, 4.667, 6.84], [3.188, 6.713, 10.386], [8.72, 0.257, 12.348], [5.109, 2.033, 10.001], [0.05, 9.358, 9.14], [5.222, 3.642, 9.749], [2.173, 7.746, 12.43], [6.019, 10.392, 12.186], [0.934, 1.72, 17.966], [6.69, 4.342, 7.05], [7.545, 0.778, 5.426], [4.416, 7.71, 6.155], [2.776, 3.269, 6.43], [7.337, 0.596, 11.604], [5.593, 3.934, 8.193], [2.401, 5.958, 5.872], [9.656, 5.201, 7.701], [9.346, 6.672, 7.09], [7.239, 2.215, 11.867], [8.824, 0.057, 6.154], [2.615, 4.064, 11.504], [0.795, 7.752, 11.585], [0.897, 8.268, 10.029], [1.202, 10.078, 6.247], [2.55, 5.073, 8.328], [4.798, 6.534, 8.472], [0.068, 6.302, 11.608], [3.828, 4.135, 10.396], [6.364, 1.635, 6.183], [6.481, 4.242, 10.583], [6.475, 1.238, 7.765], [7.8, 3.324, 10.813], [3.366, 1.736, 6.537], [7.773, 1.135, 8.749], [0.888, 9.844, 7.838], [3.474, 6.801, 12.016], [8.456, 7.984, 7.415], [6.737, 3.186, 5.938], [2.693, 5.33, 12.448], [7.43, 0.202, 10.022], [1.851, 8.677, 5.654], [3.075, 3.85, 21.371], [3.058, 2.859, 25.064], [2.945, 5.257, 19.828], [4.654, 1.192, 20.085], [-0.528, 9.156, 21.323], [1.307, 1.711, 25.488], [6.414, 5.222, 19.731], [6.525, 10.754, 19.985], [1.305, 10.777, 23.961], [4.811, 10.775, 23.959], [4.841, 8.05, 21.651], [3.058, 4.112, 23.482], [5.762, 7.252, 15.262], [4.81, 9.402, 25.429], [8.308, 9.401, 25.44], [6.569, 9.364, 23.477], [3.664, 5.433, 15.541], [1.306, 6.963, 25.489], [4.697, 10.532, 21.794], [3.058, 1.388, 23.673], [8.306, 5.521, 23.965], [6.558, 6.64, 23.669], [4.809, 1.71, 25.487], [-0.501, 2.674, 19.885], [6.568, 9.182, 21.362], [3.058, 8.11, 25.061], [8.284, 6.688, 20.067], [-0.45, 9.364, 23.477], [6.56, 4.114, 23.48], [8.271, 5.285, 21.699], [8.331, 10.527, 21.791], [1.305, 2.745, 21.641], [-0.443, 1.391, 23.672], [1.305, 5.523, 23.967], [3.057, 6.637, 23.674], [-0.418, 3.953, 21.413], [3.029, 2.514, 19.818], [4.81, 4.152, 25.435], [1.17, 7.871, 21.303], [6.56, 1.391, 23.669], [7.212, 6.877, 11.335], [4.786, 5.286, 21.778], [-0.443, 4.112, 23.485], [1.304, 9.403, 25.429], [4.808, 6.962, 25.488], [6.56, 2.858, 25.063], [4.808, 5.524, 23.964], [4.848, 6.647, 20.193], [3.059, 9.362, 23.477], [8.923, 3.319, 16.935], [4.977, 2.742, 21.371], [6.643, 3.901, 21.335], [6.536, 7.8, 19.817], [-0.216, 5.57, 20.122], [3.97, 1.597, 15.219], [6.56, 8.11, 25.06], [8.371, 5.91, 18.159], [8.304, 4.15, 25.439], [8.372, 1.324, 20.183], [1.273, 1.384, 20.09], [-0.446, 8.111, 25.062], [1.451, 5.244, 21.832], [8.305, 6.958, 25.49], [8.308, 10.772, 23.963], [8.308, 1.707, 25.49], [-0.444, 6.638, 23.674], [3.012, 9.162, 21.368], [1.329, 10.477, 21.792], [2.998, 10.474, 19.831], [7.43, 4.29, 17.997], [1.308, 4.152, 25.44], [-0.443, 2.857, 25.067], [8.271, 2.721, 21.71], [3.994, 0.456, 16.547], [4.832, 5.998, 12.693], [2.442, 10.249, 16.799], [7.172, 8.363, 13.71], [6.073, 4.641, 16.49], [6.759, 9.249, 15.271], [1.227, 6.758, 18.388], [7.307, 5.461, 13.609], [-0.888, 8.11, 19.6], [5.206, 3.479, 13.949], [1.492, 6.432, 20.049], [4.986, 6.111, 16.343], [6.52, 6.796, 12.862], [-0.392, 0.871, 15.707], [4.65, 6.709, 17.946], [4.709, 1.282, 17.943], [3.098, 7.689, 19.934], [8.262, 8.015, 21.714], [7.135, 2.852, 19.406], [-0.635, 1.782, 17.149], [5.084, 9.51, 16.155], [0.022, 8.888, 17.417], [3.45, 0.112, 12.492], [6.998, 0.394, 14.879], [-0.368, 10.597, 19.93], [7.95, 8.878, 16.433], [8.754, 0.806, 18.053]]}, "run_times": ["melt and quench of 2 cells with the learned potential PET-MAD, 64 runs (172 atoms): 2,215 to 5,011 s each on 4 vCPUs (AMD EPYC, Intel Xeon).", "r²SCAN relaxation, 128 runs (172 atoms): 112 to 2,247 s each on 16 vCPUs (AMD EPYC, Intel Xeon).", "HSE06 single point, 4 runs (172 atoms): 556 to 752 s each on 16 vCPUs (AMD EPYC, Intel Xeon)."]}